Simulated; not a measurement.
{"formula": "La2O3", "space_group": "Ia-3", "property": "surface energy and band edges", "of": {"face": "(2 0 1)", "termination": "La, with La at 0.15 Å and 2 O at 0.25 Å beneath it as cut"}, "method": {"name": "r²SCAN on a slab", "program": "dft", "known_error": "In our r²SCAN tests on ten faces, ionisation energies were 0.8 eV too low on average and up to 1.7 (MgO and ZnO), and seven faces' affinities 0.4 eV off on average and up to 1.2; the surface energy is untested."}, "notes": ["The band edges are the crystal's own, and leave out the face's states in the gap.", "The cut breaks 15.2 La–O (2.42 to 2.50 Å) bonds per nm², for the two new faces together.", "The slab is bare and stoichiometric. A learned potential (PET-OMat) chose its cut and starting positions, from which r²SCAN relaxed it, with its middle held. A reconstruction may have been missed.", "The remaining notes are on the crystal's structure and ground state.", "The gap in r²SCAN is typically 20 to 30% too narrow, by our tests."], "caution": "Some of these results are doubtful; see the notes after them.", "structure": {"cell": {"a": 11.38}, "sites": [["La", "8a", 0, 0, 0], ["La", "24d", 0.2789, 0, 0.25], ["O", "48e", 0.102, 0.1392, 0.6285]], "relaxed_in": "r²SCAN", "starting_structure": "a calculated one from the Materials Project", "slab": {"atoms": 280, "thickness_A": 17.8, "surface_cell": {"a": 11.38, "b": 25.45, "gamma": 90.0}}}, "values": {"surface_energy_J_per_m2": 1.21, "ionisation_energy_eV": 4.06, "electron_affinity_eV": 0.18, "gap_at_face_eV": 2.45, "filled_surface_states_above_valence_top_eV": 0.38, "empty_surface_states_below_conduction_bottom_eV": 1.05, "tensile_surface_stress_averaged_over_directions_N_per_m": -0.6, "outer_atoms_move_out_from_slab_middle_A": {"La": -0.15}}, "measured": ["Measured on La2O3 (P-3m1): electron affinity 1.9 eV."], "ground_state": {"method": "r²SCAN", "program": "dft", "energy_above_hull_meV_per_atom": 0, "magnetic_order": "none"}, "notes_on_the_results": {"notes": ["Relaxing forms new La–O bonds of 2.45 Å in place of severed ones.", "It moves O atoms by up to 2.3 Å, so the values are of a face that has rearranged, and may no longer end as it was cut.", "The lowest of the face's empty states lies only 1.23 eV under the vacuum level, and so may reach well outside the face.", "A calculation of the band edges in HSE06 failed.", "Another cut of this face gives 1.18 J/m²."]}, "run_times": {"this_property": ["The learned potential PET-OMat, first guess at the structure, which DFT may not use (40 atoms): 7 s on 4 vCPUs (Intel Xeon).", "The learned potential PET-OMat, screening and relaxations of candidate slabs, 7 runs: from 10 s (at most 128 atoms) to 4.6 min (at most 128 atoms, 5 faces) on 16 vCPUs, summing to 14 min.", "r²SCAN relaxation in a fixed cell, 5 runs (cell with vacuum): from 5.4 min (80 atoms, 4 k-points, 4 steps) to 54 min (200 atoms, 2 k-points, 6 steps) on 16 vCPUs (AMD EPYC), summing to 1.7 h.", "r²SCAN relaxation in a fixed cell, 3 runs (2 k-points, cell with vacuum): from 64 min (200 atoms, 15 steps) to 66 min (280 atoms, 7 steps) on 32 vCPUs (AMD EPYC), summing to 3.3 h.", "r²SCAN single point, 10 runs: from 64 s (80 atoms, 4 k-points, cell with vacuum) to 25 min (200 atoms, 2 k-points, cell with vacuum) on 16 vCPUs (AMD EPYC), summing to 94 min.", "r²SCAN single point, 4 runs (40 atoms): from 22 s (3×3×3 k-mesh) to 54 s (24 k-points) on 4 vCPUs (AMD EPYC), summing to 2.5 min.", "r²SCAN single point, 4 runs (cell with vacuum): from 10 min (280 atoms, 2 k-points) to 2.2 h (240 atoms, 18 k-points) on 32 vCPUs (AMD EPYC), summing to 3.0 h.", "r²SCAN single point with band energies, 3 runs (cell with vacuum): from 14 min (240 atoms, 4 k-points, bands at 6 k-points) to 46 min (280 atoms, 2 k-points, bands at 9 k-points) on 32 vCPUs, summing to 98 min.", "r²SCAN single point with band energies, 2 runs (40 atoms, bands at 1 k-point): 22 s (2×2×2 k-mesh) and 28 s (3×3×3 k-mesh) on 4 vCPUs (AMD EPYC).", "r²SCAN single point with band energies (120 atoms, 9 k-points, bands at 14 k-points, cell with vacuum): 24 min on 16 vCPUs (AMD EPYC).", "HSE06 single point with band energies (40 atoms, 2×2×2 k-mesh, bands at 1 k-point): 2.0 min on 16 vCPUs (AMD EPYC).", "HSE06 single point, 2 runs (cell with vacuum): 50 min (80 atoms, 4 k-points) and 52 min (160 atoms, 1 k-point) on 32 vCPUs.", "HSE06 single point, out of memory, 2 runs (200 atoms, 2 k-points, cell with vacuum): 20 s to 1.7 min each on 16 vCPUs (AMD EPYC).", "Together these used 371 vCPU-hours.", "These runs were for 5 cuts of its faces together."]}}